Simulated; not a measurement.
{"formula": "TlPH2Se2", "space_group": "C2/m", "property": "effective masses", "method": {"name": "r²SCAN+rVV10 without spin–orbit coupling or phonons, as the bare bands' conductivity masses, averaged over each edge's carriers at 300 K", "program": "The DFT code and BoltzTraP2 26.3.1", "known_error": "In our tests against HSE06 with spin–orbit coupling, r²SCAN's mean masses were 8% off for the electrons of 12 semiconductors and 13% off for the holes of nine, which were mostly too light."}, "notes": ["A carrier's mass is the harmonic mean over directions.", "The distance to the next band is the least at one k-point, among the states within 0.1 eV of the edge.", "Spin–orbit coupling on its heavy atoms can change the masses markedly.", "Coordinates of k are in the reciprocal axes of the conventional cell.", "The remaining notes are on the crystal's structure and ground state.", "The gap in r²SCAN+rVV10 is typically 20 to 30% too narrow, by our tests.", "With spin–orbit coupling a gap in r²SCAN+rVV10 is usually too narrow, so it needn't be nearer the real one than the gap without."], "caution": "Some of these results are doubtful; see the notes after them.", "values": {"electron_mass_mₑ": 0.43, "electron_masses_by_direction_mₑ": {"along b": 0.36, "at 17° from the normal to the bc plane": 0.39, "at 17° from c": 0.59}, "electron_mass_within_layers_mₑ": 0.42, "electron_density_of_states_mass_mₑ": 0.65, "effective_density_of_conduction_states_at_300_K_per_cm3": 1.3e+19, "conduction_bottom_at": "near k = (1.11, 0, −0.15)", "distance_to_the_next_conduction_band_eV": 0.55, "hole_mass_mₑ": 1.2, "hole_masses_by_direction_mₑ": {"along b": 0.84, "at 14° from a": 1.4, "at 14° from the normal to the ab plane": 2.0}, "hole_mass_within_layers_mₑ": 1.1, "hole_density_of_states_mass_mₑ": 2.9, "effective_density_of_valence_states_at_300_K_per_cm3": 1.2e+20, "valence_top_at": "Γ", "distance_to_the_next_valence_band_eV": 0.06}, "structure": {"cell": {"a": 11.242, "b": 7.84, "c": 7.156, "beta": 125.91}, "sites": [["Tl", "4g", 0, 0.2567, 0], ["P", "4i", 0.3233, 0, 0.4279], ["H", "8j", 0.0815, 0.3601, 0.4547], ["Se", "4i", 0.158, 0, 0.4907], ["Se", "4i", 0.2524, 0, 0.0749]], "relaxed_in": "r²SCAN+rVV10", "starting_structure": "a calculated one, made by putting other elements into a structure from the Materials Project or the Crystallography Open Database and relaxing it with the learned potential PET-OMat"}, "ground_state": {"method": "r²SCAN+rVV10", "program": "dft", "energy_above_hull_meV_per_atom": 14, "magnetic_order": "none"}, "notes_on_the_results": {"notes": ["HSE06 puts the valence top at zone-boundary point k = (1, 0, −0.5), so the holes' masses may differ from these.", "With spin–orbit coupling the valence top is at a point near k = (0.94, 0, −0.57), so the holes' masses may differ from these.", "The remaining notes are on the crystal's structure and ground state.", "The crystal's relaxation moved far from the starting structure."]}, "run_times": {"this_property": ["r²SCAN+rVV10 single point with band energies, 6 runs (12 atoms, 36 k-points): from 7 s (bands at 247 k-points) to 26 s (bands at 320 k-points) on 16 vCPUs, summing to 94 s.", "r²SCAN+rVV10 single point with band energies (12 atoms, 36 k-points, bands at 2 k-points): 6 s on 4 vCPUs (Intel Xeon).", "BoltzTraP2, band interpolation and Boltzmann transport (12 atoms, 5 bands, 646 irreducible k-points): 38 s on 4 vCPUs (AMD EPYC).", "Together these used 28 vCPU-minutes."]}}